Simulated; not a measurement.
{"formula": "Ba2MgS3", "space_group": "Pnma", "property": "band gap", "method": {"name": "HSE06, without phonons or spin–orbit coupling, but for the values that name the coupling", "program": "dft", "known_error": "In our tests on 150 semiconductors to which it gave 1 to 4 eV, HSE06 missed the measured gap by 0.3 eV on average, and was up to about 1 eV too narrow in ionic ones."}, "structure": {"cell": {"a": 8.872, "b": 4.317, "c": 17.153}, "sites": [["Ba", "4c", 0.0823, 0.25, 0.2136], ["Ba", "4c", 0.2335, 0.25, 0.9547], ["Mg", "4c", 0.1233, 0.25, 0.6306], ["S", "4c", 0.0043, 0.25, 0.4011], ["S", "4c", 0.1785, 0.25, 0.7705], ["S", "4c", 0.3722, 0.25, 0.5722]], "relaxed_in": "r²SCAN+rVV10", "starting_structure": "a calculated one from the Open Quantum Materials Database"}, "values": {"band_gap_eV": 3.23, "gap_type": "direct", "valence_top_at": "Γ", "conduction_bottom_at": "Γ", "least_direct_gap_eV": 3.23, "band_gap_with_spin_orbit_eV": 3.21}, "ground_state": {"method": "r²SCAN+rVV10", "program": "dft", "energy_above_hull_meV_per_atom": 0, "band_gap_eV": 2.64, "magnetic_order": "none"}, "notes_on_the_results": {"notes": ["The gap with spin–orbit coupling is HSE06's, less the 0.02 eV that the coupling takes from the gap in r²SCAN on this structure.", "The remaining notes are on the crystal's structure and ground state.", "An estimate puts this formula's other structure higher. It rests on a stored DFT result in the DFT code's r²SCAN, shifted by a fit to the scale of the DFT code's r²SCAN+rVV10. Only the shift depends on a structure that a learned potential relaxed."]}, "run_times": {"this_property": ["HSE06 single point with band energies (24 atoms, 18 k-points, bands at 6 k-points): 37 s on 32 vCPUs (AMD EPYC).", "r²SCAN single point (24 atoms, 16 k-points): 19 s on 4 vCPUs (AMD EPYC).", "r²SCAN single point (24 atoms, 72 k-points): 16 s on 16 vCPUs (AMD EPYC).", "r²SCAN single point with band energies (24 atoms, 16 k-points, bands at 32 k-points): 17 s on 16 vCPUs (AMD EPYC).", "r²SCAN single point with band energies (24 atoms, 16 k-points, bands at 4 k-points): 22 s on 4 vCPUs (AMD EPYC).", "r²SCAN+SOC single point with band energies (24 atoms, 16 k-points, with a search for the band edges over many further k-points): 32 s on 16 vCPUs (AMD EPYC).", "Together these used 40 vCPU-minutes.", "Of these, the runs added for a study of the band edges with spin–orbit coupling (methods run: r²SCAN, r²SCAN+SOC) used 20 vCPU-minutes.", "A calculation may also rest on runs that weren't added for it."]}}